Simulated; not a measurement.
{"formula": "BaTe", "space_group": "Fm-3m", "property": "point defect", "of": {"defect": "Te vacancy"}, "method": {"name": "DD-RSH-CAM supercell at one k-point, with the atoms held where r²SCAN+rVV10 left them after a search in PBEsol, and corrected for its size", "program": "VASP 6.6.1, with our DFT code for the band gap and the permittivities, and pydefect 0.10.1 for the correction", "known_error": "Seven anion vacancies' levels were 0.2 eV from measured ones on average."}, "notes": ["Charges from +2 to 0 were calculated, in a supercell of 54 atoms whose images lie 14.9 Å apart. There, at one mean-value k-point, away from Γ, VASP relaxed seven defect structures with PBEsol, and then, with r²SCAN+rVV10, the best at each charge that the defect held. A relaxation stops, often at its first step in the second functional, once it is predicted to gain under 4 meV more in the first or 8 meV in the second, and that gain is counted. One that runs out of steps may have up to 50 meV left. The size correction (after Kumagai and Oba) uses a static permittivity of 11.1.", "The remaining notes are on the crystal's structure and ground state.", "The gap in r²SCAN+rVV10 is typically 20 to 30% too narrow, by our tests.", "With spin–orbit coupling a gap in r²SCAN+rVV10 is usually too narrow, so it needn't be nearer the real one than the gap without."], "caution": "Some of these results are doubtful; see the notes after them.", "structure": {"cell": {"a": 7.016}, "sites": [["Ba", "4a", 0, 0, 0], ["Te", "4b", 0.5, 0.5, 0.5]], "relaxed_in": "r²SCAN+rVV10", "starting_structure": "a measured one from the Crystallography Open Database"}, "values": {"host_band_gap_eV": 2.76, "stable_charges": [2, 1, 0], "further_charges_may_be_stable": true, "transition_levels": [{"charges": "+2/+1", "above_valence_band_eV": 1.58, "below_conduction_band_eV": 1.17}, {"charges": "+1/0", "above_valence_band_eV": 2.56, "below_conduction_band_eV": 0.2}]}, "ground_state": {"method": "r²SCAN+rVV10", "program": "our DFT code", "energy_above_hull_meV_per_atom": 0, "magnetic_order": "none"}, "notes_on_the_results": {"notes": ["VASP then ran DD-RSH-CAM on three of the defect's structures and on the perfect cell, with the atoms held. Those are the states that were stable in r²SCAN or might become so, and the hybrid hasn't tested any other charge. The valence-band top is the perfect cell's highest level, moved by r²SCAN's step from its k-point to the true top, and the gap of 2.8 eV is DD-RSH-CAM's by our DFT code. These values leave out spin–orbit coupling, which narrows the ground state's gap by 0.26 eV. DD-RSH-CAM's share of exact exchange falls from 100% at short range to 19% at long range, which is the inverse of the crystal's electronic permittivity, and is half way between at 0.4 Å.", "As the Fermi level rises through the gap, the defect's charge goes from +2 to +1, then 0. (+2/+1) lies 1.58 eV above the valence-band top and 1.17 eV below the conduction-band bottom. (+1/0) lies 2.56 eV above the valence-band top and 0.20 eV below the conduction-band bottom. No negative state was found to be stable in the gap.", "Counting from the valence-band top, the study from r²SCAN+rVV10's energies, in HSE06's gap of 2.3 eV, has (+2/+1) at 1.15 eV; (+1/0) at 2.26 eV. That puts (+2/+1) 1.16 eV and (+1/0) 0.05 eV below HSE06's conduction-band bottom.", "At a charge of +2, its 6 nearest Ba (at first 3.51 Å away) move about 0.2 Å outwards. At a charge of +1, with one unpaired electron and 69% of the atoms' spin on six Ba, its 6 nearest Ba (at first 3.51 Å away) move about 0.05 Å outwards. At a charge of 0, its 6 nearest Ba (at first 3.51 Å away) move about 0.05 Å inwards.", "No run was made at a negative charge, since the search stops where PBEsol shows no level of the defect's own for more electrons, so such a state isn't ruled out."]}, "run_times": {"this_property": ["Our DFT code, r²SCAN DFPT permittivity and Born charges with their ground state (2 atoms, 6×6×6 k-mesh, further k-points of its own for the field's response): 15 s on 4 vCPUs (Intel Xeon).", "Our DFT code, RPA@r²SCAN dielectric matrix at one q-point with its ground state (2 atoms, 2×2×2 k-mesh, 775 empty bands, 150 eV screening cutoff): 5 s on 4 vCPUs (AMD EPYC).", "Our DFT code, DD-RSH-CAM single point (2 atoms, 5×5×5 k-mesh): 5 s on 16 vCPUs (AMD EPYC).", "Our DFT code, DD-RSH-CAM's screened stand-in single point with band energies (2 atoms, 5×5×5 k-mesh, bands at 1 k-point): 33 s on 16 vCPUs (Intel Xeon).", "Our DFT code, r²SCAN single point, 2 runs (2 atoms): 5 s (5×5×5 k-mesh) and 5 s (432 k-points) on 4 vCPUs (AMD EPYC).", "Our DFT code, r²SCAN single point with band energies, 4 runs (2 atoms): from 3 s (5×5×5 k-mesh, bands at 12 k-points) to 5 s (6×6×6 k-mesh, bands at 4 k-points) on 4 vCPUs, summing to 16 s.", "Our DFT code, HSE06 single point with band energies (2 atoms, 5×5×5 k-mesh, bands at 1 k-point): 9 s on 16 vCPUs (AMD EPYC).", "Our DFT code, r²SCAN DFPT Γ-point phonons, permittivity and Born charges with their ground state (2 atoms, 6×6×6 k-mesh, further k-points of its own for the field's response): 11 s on 4 vCPUs (Intel Xeon 6975P-C).", "pydefect, finite-size charge corrections, 8 runs: 2 to 4 s each on 4 vCPUs, summing to 22 s.", "Its runs, timed or not, include those on the perfect crystal, and the semilocal search for the defect's structures."]}}